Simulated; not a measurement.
{"formula": "FeTiSbO6", "space_group": "P-31c", "property": "altermagnetism and spin splitting", "method": {"name": "r²SCAN+U (U = 2.5 eV on Fe and 1.4 eV on Ti)", "program": "dft", "known_error": "Its classing of a given order agreed with a second analysis for all 137 antiferromagnets in our tests, and r²SCAN overstated the largest splitting by 40% in the one metal that we set against photoemission (Yang et al., arXiv:2405.12575)."}, "notes": ["These values belong to the calculated collinear order, which may well not be the real one, and another order would have others.", "In the calculated order, spins are opposed in all of the Fe–Fe pairs at 4.39 Å and in none at 5.07 Å. The real crystal's pattern can be another.", "The remaining notes are on the crystal's structure and ground state.", "In our tests on oxides, the gap in r²SCAN with a U missed measured ones by 0.5 eV on average, and was about as often too wide as too narrow.", "r²SCAN+U can choose the wrong magnetic order, or give one to a crystal that really has none."], "values": {"is_altermagnet": true, "largest_spin_moment_within_a_sphere_μB": 4.1, "wave_type": "g", "mean_splitting_in_the_top_1_eV_of_filled_states_eV": 0.033, "mean_splitting_in_the_bottom_1_eV_of_empty_states_eV": 0.01, "largest_splitting_in_those_filled_states_eV": 0.196, "is_clearly_below_other_sorts_of_order": null, "best_other_order_less_best_altermagnet_meV_per_magnetic_atom": 4.5}, "structure": {"cell": {"a": 5.069, "c": 8.771}, "sites": [["Fe", "2b", 0, 0, 0], ["Ti", "2c", "1/3", "2/3", 0.25], ["Sb", "2d", "2/3", "1/3", 0.25], ["O", "12i", 0.003, 0.3426, 0.1297]], "relaxed_in": "r²SCAN+U (U = 2.5 eV on Fe and 1.4 eV on Ti)", "starting_structure": "a calculated one from the Alexandria database"}, "ground_state": {"method": "r²SCAN+U", "program": "dft", "energy_above_hull_meV_per_atom": 109, "magnetic_order": "antiferromagnetic"}, "notes_on_the_results": {"notes": ["It is an altermagnet, of g-wave type. No translation or inversion takes one spin's atoms to the other's, but a twofold rotation does. So the two spins' bands are split, with a sign that changes across four surfaces through Γ. Of the orders that were searched, the best that isn't an altermagnet lies 4.5 meV per Fe higher. That compares the best order of each sort on the structure and k-points of the search's rougher runs, and so leaves out what each gains by relaxing. An order that alternates from cell to cell is no altermagnet. For each of the 3 distinct ways to double the cell, the one that is most like this order was also run, with no atom moved from this order's own relaxed structure. The lowest of those, which alternates across the (101) planes, lies 6.4 meV per Fe higher. The energy that is given for the best other order counts the lowest of the doubled cells too.", "The splittings leave out spin–orbit coupling, and are between each band and the same band of the other spin at its k-point. A mean splitting is over a mesh of 1,009 k-points that is skewed to keep off the planes where symmetry allows no splitting. The largest splitting found in the top 1 eV of the filled states is 0.20 eV, between −0.80 and −0.60 eV from the valence top, at a point near k = (0.27, 0.05, 0.08). Bands are paired in order of energy, which understates a splitting where they cross. Here k is in the reciprocal axes of the conventional cell.", "The remaining notes are on the crystal's structure and ground state.", "Another structure of this formula, one from the Materials Project in space group P4_2nm, lies 102 meV per atom below the crystal."]}, "run_times": {"this_property": ["r²SCAN+U single point with band energies, 2 runs (18 atoms, 320 k-points, bands at 252 k-points, spin-polarised): 18 to 57 s each on 16 vCPUs (AMD EPYC).", "r²SCAN+U single point, 4 runs (spin-polarised): from 13 s (18 atoms, 144 k-points) to 89 s (36 atoms, 72 k-points) on 16 vCPUs, summing to 2.7 min.", "Together these used 63 vCPU-minutes."]}}